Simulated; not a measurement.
{"formula": "WO3", "space_group": "P6_3cm", "property": "dielectric response", "method": {"name": "r²SCAN perturbation theory, at 0 K", "program": "dft"}, "notes": ["The indices and the reflectance, at normal incidence, hold well below the gap and above the vibrations, and the polarisability is by Clausius and Mossotti's relation. A single permittivity is a mean over directions, and the single index and the reflectance follow from the mean electronic permittivity. The principal indices are listed lowest first, and the birefringence is their spread.", "Tensors have x along a and y in the plane of a and b, and a Born tensor is that of the atom at its site's listed position, with a row for each direction of the field. An element's sites are numbered in the structure's order.", "The listed frequencies are harmonic, at Γ and transverse, with each degenerate set given once, and a negative one is imaginary. Stability away from Γ wasn't calculated.", "The values leave out spin–orbit coupling.", "The remaining notes are on the crystal's structure and ground state.", "The gap in r²SCAN is typically 20 to 30% too narrow, by our tests.", "With spin–orbit coupling a gap in r²SCAN is usually too narrow, so it needn't be nearer the real one than the gap without."], "caution": "The crystal's structure or ground state is in some doubt; see the notes after the results.", "values": {"static_permittivity": null, "electronic_permittivity": 4.74, "ionic_permittivity": null, "refractive_index": 2.18, "principal_refractive_indices": [2.137, 2.197, 2.197], "birefringence": 0.06, "reflectance_below_the_gap": 0.137, "electronic_polarisability_Å3_per_formula_unit": 8.0, "static_permittivity_tensor": null, "electronic_permittivity_tensor": [[4.83, 0, 0], [0, 4.83, 0], [0, 0, 4.57]], "born_charges_e": [{"site": "W", "mean": 8.43, "tensor": [[6.42, 0, 0.24], [0, 10.71, 0], [0.83, 0, 8.16]]}, {"site": "O1", "mean": -2.71, "tensor": [[-0.95, 0, -0.3], [0, -1.23, 0], [-0.67, 0, -5.94]]}, {"site": "O2", "mean": -2.86, "tensor": [[-6.45, 0.35, -0.25], [0.23, -1.02, 0.03], [-0.47, -0.01, -1.11]]}], "infrared_active_frequencies_cm-1": [105, 160, 212, 236, 290, 294, 316, 326, 329, 352, 415, 458, 657, 672, 766, 810, 1055], "permittivity_that_each_adds": null, "other_optical_frequencies_cm-1": [-35, 22, 69, 84, 92, 187, 195, 216, 246, 261, 265, 303, 329, 333, 341, 384, 396, 401, 409, 442, 450, 462, 633, 717, 729, 784, 799, 1004, 1025], "highest_polar_longitudinal_frequency_cm-1": 1055}, "measured": ["Measured on WO3 (P21/c): electronic permittivity 5 (300 K).", "Measured on WO3 (P21/c): refractive index 2.5 (single crystal, 298 K, mean of principal indices, modified Chaulnes method).", "Measured on WO3 (P21/c): refractive index 2.3.", "Measured on WO3 (P21/c): size of the birefringence 0.42 (single crystal, 298 K, maximum birefringence, modified Chaulnes method)."], "structure": {"cell": {"a": 7.385, "c": 7.674}, "sites": [["W", "6c", 0.471, 0, 0], ["O", "6c", 0.4969, 0, 0.2303], ["O", "12d", 0.2086, 0.4253, 0.4775]], "relaxed_in": "r²SCAN", "starting_structure": "a calculated one from the Materials Project"}, "ground_state": {"method": "r²SCAN", "program": "dft", "energy_above_hull_meV_per_atom": 11, "magnetic_order": "none"}, "notes_on_the_results": {"notes": ["The static permittivity is too unsure to count as a result. A vibration at Γ is imaginary, at 35i cm⁻¹, so in r²SCAN the crystal would distort, unless zero-point motion or heat holds it. The ions' response holds only at a minimum. Moving the atoms along the vibration at 35i cm⁻¹ would lower the space group to P6_3. As calculated, the static permittivity would be 24.6 in the plane of a and b and 15.3 along c, with a mean of 21.5.", "The lowest optical vibration's kinetic energy is 96% O, and the highest one's 99% O.", "By site, the lowest vibration's kinetic energy is 50% O1 and 46% O2.", "The remaining notes are on the crystal's structure and ground state.", "The crystal lies 11 meV per atom above another structure of this formula, a measured one (COD 2106293) in space group P-1."], "on_the_method": {"known_error": "In our tests against measurements, in r²SCAN, electronic permittivities under 5, in transition metals' compounds, were typically 10% off (4 crystals)."}}, "run_times": {"this_property": ["r²SCAN DFPT Γ-point phonons, permittivity and Born charges with their ground state (24 atoms, 4×4×4 k-mesh, further k-points of its own for the field's response): 1.7 min on 16 vCPUs (AMD EPYC)."]}}